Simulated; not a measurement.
{"formula": "GaN", "space_group": "F-43m", "property": "the optical frequencies, with the atoms that move in each", "method": {"name": "lattice dynamics at Γ, starting from the crystal as relaxed in rVV10", "program": "VASP 6.6.1", "run_in": "rVV10", "as_run": ["VASP calculated the vibrations at Γ from displacements in rVV10, for the relaxed crystal."], "in_general": "The harmonic frequencies at the zone centre of the primitive cell are calculated in the ground state's own method and magnetic order, for a metal or an insulator. They leave out the longitudinal shift, anharmonicity and the rest of the zone, so they can't show that a crystal is stable. Against 15 or more crystals' measurements, r²SCAN's and HSE06's highest frequency was typically 2 or 3% off, more if soft. Our DFT code gives the force constants, or VASP the forces on displaced atoms, from which our own scripts take them. The scripts impose the crystal's symmetry and the acoustic sum rule, and find the modes."}, "notes": ["VASP calculated the vibrations at Γ from displacements in rVV10, for the relaxed crystal."], "values": {"lowest_optical_vibration_at_Γ_in_cm⁻¹": 510, "highest_vibration_at_Γ_without_the_longitudinal_shift_in_cm⁻¹": 510}, "structure": {"cell": {"a": 4.575}, "sites": [["Ga", "4a", 0, 0, 0], ["N", "4c", 0.25, 0.25, 0.25]], "relaxed_in": "rVV10", "starting_structure": "a calculated one from the Open Quantum Materials Database"}, "notes_on_the_results": {"notes": ["Optical vibrations at Γ in cm⁻¹: 510 (×3). Its kinetic energy is 83% N and 17% Ga. In a polar crystal these are the transverse frequencies.", "Each element's frequency in cm⁻¹, if one of its atoms moved in every primitive cell, all in step, with the other atoms held, as a root mean square over sites and directions: Ga 209 and N 465. That leaves out the forces between an atom and its own copies, the nearest 3.2 Å away, so an atom that moved alone could be far faster. The root mean square of all the frequencies at Γ, with the three acoustic ones as zero, is 361 cm⁻¹."]}, "run_times": {"this_calculation": ["VASP, rVV10 forces in one displaced cell for Γ phonons, 2 runs (2 atoms, 10×10×10 k-mesh): 22 to 37 s each on 16 vCPUs (AMD EPYC)."]}}